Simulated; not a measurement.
{"subject": "Zn₂SnO₄ with F on 1.56% of the O sites (7.7×10²⁰ cm⁻³)", "series": ["Dopants on 1.56% of the O sites of Zn₂SnO₄ (7.7×10²⁰ cm⁻³)", "F on O in Zn₂SnO₄"], "host": {"name": "Zn₂SnO₄", "space_group": "P4_122", "conventional_vectors_ang": {"a": [6.133, 0.0, 0.0], "b": [0.0, 6.133, 0.0], "c": [0.0, 0.0, 8.615]}, "about": "Its lattice was relaxed beforehand in our DFT code, with r²SCAN. It's an inverse spinel with its octahedral Zn and Sn ordered.", "conduction_edge_at": "Γ", "valence_edge_at": "0.56 of the way from Γ to Z"}, "cell": {"about": "One neutral dopant in a periodic cell with the undoped lattice, so the dopants form an ordered array, all of them substitutional, with no pairs, clusters or compensating defects. It doesn't show whether so much can be dissolved, or how much of it would be active in a real sample. In particular, one neutral dopant can't form a negative DX centre by taking another's electron.", "formula": "Zn32Sn16O63F", "nearest_dopants_apart_ang": 12.2, "vectors_ang": [[6.133, 6.133, 8.615], [6.133, -6.133, -8.615], [-6.133, 6.133, -8.615]]}, "structure": {"method": "r²SCAN in VASP 6.6.1 (our patched build), on a k-mesh of 3×3×3, through Γ, with our own optimiser. PBEsol first relaxed 12 starts with no symmetry in a cell of 56 atoms: the dopant on each of the 2 distinct sites, and on the best one or two, with its neighbours moved out or in, with a bond broken in either of two ways, and shaken. r²SCAN then relaxed the lowest few there, each with the symmetry that it nearly had, and the best once more with no symmetry and a bond stretched. The lowest, and up to three others that might be lower at this concentration, were then relaxed in this cell. A form with less symmetry is taken only if it's lower by about 0.03 eV. In r²SCAN, a dopant whose valence differs from the replaced atom's began with a moment, and unless one is given lost it, or was lower without it. A hybrid's own relaxation, which wasn't run, might trap a carrier that this leaves free.", "site": "O 8d, beside 3 Zn and 1 Sn", "point_group": "1", "keeps_the_site's_symmetry": true, "dopant's_move_ang": 0.13, "bonds_ang": ["Zn 2.135", "Sn 2.155", "Zn 2.251", "Zn 2.370"], "the_replaced_atom's_bonds_ang": ["Zn 1.973", "Sn 2.035", "Zn 2.049", "Zn 2.109"], "atoms_near_the_dopant_ang": ["F 0.000 0.000 0.000", "Zn -1.778 -0.037 -1.181", "Sn 1.513 1.532 0.072", "Zn 1.508 -1.670 0.085", "Zn 0.042 -0.228 2.358", "O 2.887 -0.034 0.139", "O 1.534 1.293 2.116", "O 0.070 2.937 0.010", "O 1.587 1.603 -1.987", "O 1.571 -1.641 -2.003", "O -1.527 1.306 2.288", "O 1.558 -1.529 2.136", "O -1.519 -1.515 2.246", "O 0.088 -3.132 0.010", "O -1.569 1.617 -2.190", "O -1.560 -1.668 -2.165", "O -3.211 -0.019 0.137", "Zn 1.565 -0.042 -3.173", "Zn -1.556 2.976 1.143", "Zn 0.012 -2.974 -2.089", "Zn -1.543 -3.152 1.132", "Sn -3.047 -0.165 2.210", "Zn 0.010 3.153 -2.098", "Sn 3.086 -0.171 2.226"], "other_forms": [{"energy_over_it_eV": 0.26, "site": "O 8d, beside 2 Zn and 2 Sn", "point_group": "1", "keeps_the_site's_symmetry": true, "dopant's_move_ang": 0.13, "bonds_ang": ["Zn 2.186", "Sn 2.214", "Sn 2.290", "Zn 2.435"]}], "notes": ["Another site or form lies close, and the other methods might prefer it."]}, "lattice_strain": {"method": "r²SCAN in VASP 6.6.1 (our patched build): the doped cell's stress, less the undoped cell's and corrected for the plane waves' cutoff and the forces left on its atoms, over the host's stiffness. This is the strain that would free the cell, to first order, averaged over the dopant's orientations. It includes the free carriers' own effect. The bands below are at the undoped lattice, and the gap's further change is the undoped host's under this strain, in r²SCAN.", "known_error": "Against measured lattices, for 17 dopants in Si, Ge, diamond, GaAs, GaSb and two oxides, the median error in the strain over the dopants' density was 0.25 Å³, or 9%, with every sign right, which passed our check. In those oxides, Nb's in SrTiO₃ was 1% too large, and Sn's in In₂O₃ 37% too small. It has no layered host.", "mean_linear_strain_percent": 0.194, "by_axis_percent": {"across c": 0.171, "along c": 0.241}, "linear_strain_over_the_dopants'_density_ang3": 2.52, "gap's_further_change_eV": -0.026}, "bands": {"method": "Each method is a self-consistent run in VASP 6.6.1 (our patched build) on the structure above, with a Gaussian smearing of 0.08 eV and no spin–orbit coupling. Our own script unfolds its orbitals by projecting them on the host's Bloch states. A doped cell's band edge is where most of the weight of the host's edge state has gone, so the dopant's own states may lie in the gap beyond it. Where the dopant splits degenerate states, an edge or valley is the mean of those that fold onto one k-point of the cell. Changes are from the same cell with no dopant, and an edge's own shift is against the mean potential at the cores of the host's atoms beyond the dopant's neighbours. A share on an atom is that of the weight within all the atoms' spheres. Carriers count as free where over half of their orbital (or 35%, if that gives a whole number of them) lies on the host's few states nearest the edge, or nearly all on its nearest dozen, and the edge itself holds some. Two filled orbitals that share one such state evenly count as one. The plane waves reach 430 eV, with the PAW files F, O_GW, Sn_d and Zn_GW. The undoped host's Fermi surface for that many carriers comes from fine k-meshes of its primitive cell, in the same method, at 0 K, and gives the rigid bands' values. The unfolded band's shift and slope at one pair of k-points then give the values with the dopant, and those with the same carriers in a uniform background in its place. Those points lie away from the array's Bragg planes, on HSE06's surface for the nearest of 0.5, 1, 2 or 3 carriers in the cell. An ordered array also slows an orbital just by mixing in the host's states that it folds nearby, as a random alloy wouldn't. So the slope is divided by that which the same mixture of up to 14 of the nearest would have in the rigid bands. The Fermi level and the edges keep the array's repulsion between those states, except among nearly level ones, whose mean is taken. The optical mass is ne²/ε₀ωp², with ωp unscreened, so a measured plasma edge lies lower by about √ε∞. It has no enhancement by phonons. None of these functionals has the carriers' dynamical screening, which narrows a real doped crystal's gap, and only the hybrid has part of their exchange. The absorption edge is the lowest vertical transition that the carriers don't block, whether or not it's allowed, with no excitons or band tails. The band that holds no carriers is taken to shift as its edge does. The array folds host states near the conduction edge onto each other, and the dopant's self-consistent potential mixes them. The scattering potential is the root-mean-square matrix element between those that first become nearly level, about 1.11 eV from the edge and 0.63 Å⁻¹ apart, times the cell's volume. Where a second band is nearly level at the same wavevector, the mean includes the element with it too, which may be zero by symmetry. In the Born approximation the rate of scattering between them goes as its square. It isn't a mobility, and says nothing of scattering between other states. It's left out where the dopant mixes them strongly with further levels.", "known_error": "The masses missed our check against measured plasma energies: for 10 pairs of host and dopant, HSE06's median error was 32%, and the meta-GGAs' 19 to 34%. In HSE06, Mo in In₂O₃ got no mass, and counts as a miss. P in Ge was within 1%, Sn in In₂O₃ about 10% too light, C in GaAs 45% too heavy, and Nb in SrTiO₃ 65% too light. Two labs' masses for Al in ZnO themselves differ by a factor of 1.8. The rise of the absorption edge, or of the Fermi level over the valence edge, missed our check: for 10 donors in oxides and GaN, HSE06's was always above the measured one, by a median of 0.24 eV, or 82%, and the meta-GGAs' by 0.23 to 0.29 eV. It had the right order in 39 of the 41 pairs of one lab's samples that differ by over 0.05 eV. The gap's narrowing by carriers missed our check: for Si in β-Ga₂O₃ and Zn in GaAs, HSE06 gave only about 12% of that inferred from measurements, and the meta-GGAs about 5%. In our tests on F in ZnO and Al in Si, a cutoff of 620 eV with finer grids moved the meta-GGAs' change of gap, Fermi level and mass by at most 1%. For Al in 54 atoms of Si, a finer k-mesh moved HSE06's by 3%, 1% and under 1%. The array's shape matters. For 147 dopants in two shapes of cell, scaled to one concentration, r²SCAN's change of gap differed by a median of 0.012 eV (28% of it), and for one in ten by over 0.04 eV, or more than its own size. Between two shapes of cell, for 120 donors and acceptors in r²SCAN, the dopant's effect on the Fermi level differed by a median of 0.006 eV (2% of its depth), and for one in ten by over 0.04 eV (9%). Its effect on the mass differed by under 4% of the mass for nine in ten. ", "r²SCAN, a meta-GGA": {"k_mesh": "3×3×3, through Γ", "spin": "It was run without spin.", "outcome": "Each dopant gives 1 free electron to the host's conduction band, or 7.7×10²⁰ cm⁻³.", "undoped_gap_eV": 2.006, "gap_change_eV": -0.049, "conduction_edge": {"shift_eV": -0.067, "weight_kept_percent": 99, "on_the_dopant_percent": 0.4}, "valence_edge": {"shift_eV": -0.019, "weight_kept_percent": 96, "on_the_dopant_percent": 0.0}, "free_electrons": {"with_the_dopant": {"fermi_level_above_the_conduction_edge_eV": 0.958, "fermi_level_above_the_valence_edge_eV": 2.915, "absorption_edge's_rise_eV": 0.902, "optical_mass_in_electron_masses": 0.401, "unscreened_plasma_energy_eV": 1.63}, "undoped_in_a_uniform_background": {"gap_change_eV": -0.01, "fermi_level_above_the_conduction_edge_eV": 0.969, "absorption_edge's_rise_eV": 0.952, "optical_mass_in_electron_masses": 0.398, "unscreened_plasma_energy_eV": 1.64}, "undoped_with_rigid_bands": {"fermi_level_above_the_conduction_edge_eV": 0.966, "absorption_edge's_rise_eV": 0.959, "optical_mass_in_electron_masses": 0.399, "optical_mass_by_axis": {"across c": 0.396, "along c": 0.403}, "unscreened_plasma_energy_eV": 1.63, "states_at_the_fermi_level_per_eV_cm3": 1.5e+21}, "rigid_bands'_change_with_spin_orbit_coupling": {"fermi_level's_depth_eV": 0.0, "optical_mass_percent": 0}}, "band_at_the_fermi_surface": {"slope_over_the_undoped_band's": 0.99, "with_only_the_seven_nearest_put_down_to_the_array": 0.99, "with_the_array's_own_slowing": 0.98, "weight_kept_percent": 98, "on_the_dopant_percent": 0.7, "mostly_in_its_shell": "p", "on_the_replaced_atom_when_undoped_percent": 0.8}, "scattering_potential_for_electrons_eV_ang3": 52.0}, "TASK, a meta-GGA made for band gaps": {"k_mesh": "3×3×3, through Γ", "spin": "It was run without spin.", "outcome": "Each dopant gives 1 free electron to the host's conduction band, or 7.7×10²⁰ cm⁻³.", "undoped_gap_eV": 2.894, "gap_change_eV": -0.066, "conduction_edge": {"shift_eV": -0.087, "weight_kept_percent": 99, "on_the_dopant_percent": 0.5}, "valence_edge": {"shift_eV": -0.02, "weight_kept_percent": 95, "on_the_dopant_percent": 0.0}, "free_electrons": {"with_the_dopant": {"fermi_level_above_the_conduction_edge_eV": 0.879, "fermi_level_above_the_valence_edge_eV": 3.706, "absorption_edge's_rise_eV": 0.802, "optical_mass_in_electron_masses": 0.419, "unscreened_plasma_energy_eV": 1.59}, "undoped_in_a_uniform_background": {"gap_change_eV": -0.028, "fermi_level_above_the_conduction_edge_eV": 0.893, "absorption_edge's_rise_eV": 0.855, "optical_mass_in_electron_masses": 0.414, "unscreened_plasma_energy_eV": 1.6}, "undoped_with_rigid_bands": {"fermi_level_above_the_conduction_edge_eV": 0.888, "absorption_edge's_rise_eV": 0.878, "optical_mass_in_electron_masses": 0.416, "optical_mass_by_axis": {"across c": 0.414, "along c": 0.421}, "unscreened_plasma_energy_eV": 1.6, "states_at_the_fermi_level_per_eV_cm3": 1.6e+21}}, "band_at_the_fermi_surface": {"slope_over_the_undoped_band's": 0.99, "with_only_the_seven_nearest_put_down_to_the_array": 0.99, "with_the_array's_own_slowing": 0.98, "weight_kept_percent": 98, "on_the_dopant_percent": 0.7, "mostly_in_its_shell": "p", "on_the_replaced_atom_when_undoped_percent": 0.8}, "scattering_potential_for_electrons_eV_ang3": 56.0}, "LAK, a meta-GGA made for gaps and bonding": {"k_mesh": "3×3×3, through Γ", "spin": "It was run without spin.", "outcome": "Each dopant gives 1 free electron to the host's conduction band, or 7.7×10²⁰ cm⁻³.", "undoped_gap_eV": 2.267, "gap_change_eV": -0.05, "conduction_edge": {"shift_eV": -0.067, "weight_kept_percent": 99, "on_the_dopant_percent": 0.4}, "valence_edge": {"shift_eV": -0.018, "weight_kept_percent": 95, "on_the_dopant_percent": 0.0}, "free_electrons": {"with_the_dopant": {"fermi_level_above_the_conduction_edge_eV": 0.936, "fermi_level_above_the_valence_edge_eV": 3.153, "absorption_edge's_rise_eV": 0.879, "optical_mass_in_electron_masses": 0.402, "unscreened_plasma_energy_eV": 1.63}, "undoped_in_a_uniform_background": {"gap_change_eV": -0.004, "fermi_level_above_the_conduction_edge_eV": 0.947, "absorption_edge's_rise_eV": 0.937, "optical_mass_in_electron_masses": 0.399, "unscreened_plasma_energy_eV": 1.63}, "undoped_with_rigid_bands": {"fermi_level_above_the_conduction_edge_eV": 0.945, "absorption_edge's_rise_eV": 0.939, "optical_mass_in_electron_masses": 0.399, "optical_mass_by_axis": {"across c": 0.398, "along c": 0.403}, "unscreened_plasma_energy_eV": 1.63, "states_at_the_fermi_level_per_eV_cm3": 1.5e+21}}, "band_at_the_fermi_surface": {"slope_over_the_undoped_band's": 0.99, "with_only_the_seven_nearest_put_down_to_the_array": 0.99, "with_the_array's_own_slowing": 0.98, "weight_kept_percent": 98, "on_the_dopant_percent": 0.7, "mostly_in_its_shell": "s", "on_the_replaced_atom_when_undoped_percent": 0.8}, "scattering_potential_for_electrons_eV_ang3": 59.0}, "no_result": {"HSE06": "It wasn't run in this cell."}, "agreement": "The methods agree on the number of free carriers. At the undoped lattice the gap narrows in r²SCAN, TASK and LAK. Against the rigid bands', the optical mass changes by no more than 8% in r²SCAN, TASK and LAK."}, "run_times": ["PBEsol relaxation of a doped cell in VASP, 12 runs (56 atoms): 309 to 647 s each on 8 vCPUs (AMD EPYC, Intel Xeon).", "r²SCAN relaxation of a doped cell in VASP, 5 runs (56 to 112 atoms): 1,850 to 8,755 s each on 32 vCPUs (AMD EPYC).", "r²SCAN bands of the doped cell in VASP (112 atoms): 2,995 s on 32 vCPUs (AMD EPYC).", "r²SCAN bands of the undoped cell in VASP (112 atoms): 1,622 s on 32 vCPUs (AMD EPYC).", "r²SCAN bands of the undoped cell with carriers in a uniform background in VASP (112 atoms): 1,968 s on 32 vCPUs (AMD EPYC).", "TASK bands of the doped cell in VASP (112 atoms): 4,755 s on 32 vCPUs (AMD EPYC).", "TASK bands of the undoped cell in VASP (112 atoms): 1,733 s on 32 vCPUs (Intel Xeon).", "TASK bands of the undoped cell with carriers in a uniform background in VASP (112 atoms): 1,496 s on 32 vCPUs (Intel Xeon).", "LAK bands of the doped cell in VASP (112 atoms): 3,529 s on 32 vCPUs (AMD EPYC).", "LAK bands of the undoped cell in VASP (112 atoms): 1,839 s on 32 vCPUs (AMD EPYC).", "LAK bands of the undoped cell with carriers in a uniform background in VASP (112 atoms): 2,019 s on 32 vCPUs (AMD EPYC).", "r²SCAN stress of the doped cell in VASP (112 atoms): 3,349 s on 32 vCPUs (Intel Xeon).", "r²SCAN stress of the undoped cell in VASP (112 atoms): 1,840 s on 32 vCPUs (Intel Xeon)."]}